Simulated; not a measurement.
{"material": "Sn(100) on ReB₂(11−20) (rhenium diboride structure)", "family": "metal films on borides", "design": {"metal": "Sn(100)", "substrate": "ReB2(11-20)"}, "interface": "Sn(100) on ReB₂(11−20) (rhenium diboride structure)", "metal_structure": "β-tin", "model": "A clean film on a clean face, at 0 K. It is strained to a common cell with at least six of its atoms to a layer, and never to a smaller one or a multiple of that, even where the two lattices match, so it usually meets the face at many different sites. The work of adhesion is the work to part them, or twice the metal's surface energy if that is less. The contact angle follows from it by the Young–Dupré equation.", "method": "r²SCAN+rVV10 with PAW at 450 eV, in the DFT code. The learned potential PET-MAD searched for the face's reconstruction and the film's placing, and DFT relaxed the lowest that it found, with the ceramic's lower half held and the film's outer layers rigid. There is no dipole correction. Each material's crystal and surface energy, and an insulator's band edges, were calculated once beforehand, and aren't among this design's timed runs.", "check_against_measurements": {"summary": "The work of adhesion was compared with published wetting, mostly read at second hand (Samsonov 1973, Passerone 2006 and 2007, and others). Nearly all is of liquid drops, whose works were divided by 0.78, the median ratio of the liquids' measured tensions to the calculated surface energies. On 18 pairs, changes were 1.21 J/m² off, against 1.36 for predicting none. All 18 were calculated to wet fully, though 13 were measured at over 90°, perhaps on oxidised faces. Each value is then twice the metal's surface energy, whatever the substrate. With one disputed pair, Cu on TiB₂, the method is no better than predicting no change. The height is unchecked. Those pairs are all on TiB₂, ZrB₂ and HfB₂, so the other borides are unchecked, as are films of Sb, Bi and compounds.", "properties": {"work of adhesion": {"bar": "missed, with an error in a change of 1.21 J/m² where at most 0.45 was allowed, and 55% of signs right where 80% were needed", "least_change_taken_as_resolved": "1.3 J/m²"}}}, "caution": "Some of these results are doubtful; see the notes after them.", "work_of_adhesion_J_per_m2": 1.19, "work_to_part_J_per_m2": 2.52, "work_to_part_before_sides_relax_J_per_m2": 3.21, "work_to_part_by_PET_MAD_J_per_m2": 1.99, "given_back_as_sides_relax_J_per_m2": {"film": 0.55, "ceramic": 0.14}, "contact_angle_degrees": 0, "metal_surface_energy_J_per_m2": 0.59, "ceramic_surface_energy_mean_of_both_faces_J_per_m2": 4.25, "first_layer_above_highest_ceramic_atom_angstrom": 2.12, "first_layer_to_nearest_ceramic_atom": {"Sn–Re": {"least_angstrom": 2.76, "mean_angstrom": 2.83, "film_atoms": 12, "film_atoms_near_the_least": 12, "near_means_within_angstrom": 0.35}, "Sn–B": {"least_angstrom": 2.42, "mean_angstrom": 2.65, "film_atoms": 12, "film_atoms_near_the_least": 7, "near_means_within_angstrom": 0.35}}, "in_the_top_angstrom_of_a_cell_of_the_bare_face": "4 B and 2 Re", "area_angstrom2": 112.3, "film_principal_strains": [0.0698, -0.0552], "angle_as_laid_between_film_shortest_in_plane_bond_and_face_shortest_repeat_degrees": 23.0, "k_mesh": [3, 2, 1], "crystals": ["ReB₂ is indexed in P63/mmc, with a = 2.897 Å, c = 7.457 Å, as DFT relaxed it. It started from the Crystallography Open Database's entry 2310090, which PET-MAD relaxed first."], "structure_relaxed_by_PET_MAD": {"cell_angstrom": [[5.018, 7.457, 0.0], [-10.036, 7.457, 0.0], [0.0, 0.0, 29.545]], "elements": ["Re", "Re", "Re", "B", "B", "B", "B", "B", "B", "Re", "Re", "Re", "B", "B", "B", "B", "B", "B", "Re", "Re", "Re", "B", "B", "B", "B", "B", "B", "Re", "Re", "Re", "B", "B", "B", "B", "B", "B", "Re", "Re", "Re", "Re", "Re", "Re", "B", "B", "B", "B", "B", "B", "B", "B", "B", "B", "B", "B", "Re", "Re", "Re", "Re", "Re", "Re", "B", "B", "B", "B", "B", "B", "B", "B", "B", "B", "B", "B", "Re", "Re", "Re", "Re", "Re", "Re", "B", "B", "B", "B", "B", "B", "B", "B", "B", "B", "B", "B", "Re", "Re", "Re", "B", "B", "B", "B", "B", "B", "Re", "Re", "Re", "B", "B", "B", "B", "B", "B", "Sn", "Sn", "Sn", "Sn", "Sn", "Sn", "Sn", "Sn", "Sn", "Sn", "Sn", "Sn", "Sn", "Sn", "Sn", "Sn", "Sn", "Sn", "Sn", "Sn", "Sn", "Sn", "Sn", "Sn", "Sn", "Sn", "Sn", "Sn", "Sn", "Sn", "Sn", "Sn", "Sn", "Sn", "Sn", "Sn", "Sn", "Sn", "Sn", "Sn", "Sn", "Sn", "Sn", "Sn", "Sn", "Sn", "Sn", "Sn"], "positions_angstrom": [[-4.295, 9.321, 5.593], [0.723, 1.864, 5.593], [0.723, 9.321, 5.593], [-4.233, 11.488, 5.5], [0.785, 4.031, 5.5], [-4.233, 4.031, 5.5], [-9.252, 7.153, 5.502], [0.784, 7.153, 5.502], [-4.234, 7.153, 5.502], [-5.743, 5.593, 5.593], [-5.743, 13.05, 5.593], [-0.725, 5.593, 5.593], [-0.785, 10.882, 5.503], [-5.803, 10.882, 5.503], [-0.785, 3.425, 5.503], [-0.786, 7.759, 5.501], [-5.804, 7.759, 5.501], [4.232, 7.759, 5.501], [-1.678, 9.321, 6.836], [-6.696, 9.321, 6.836], [-1.678, 1.864, 6.836], [-1.697, 11.545, 6.856], [-6.715, 11.545, 6.856], [-1.697, 4.088, 6.856], [-6.715, 7.097, 6.856], [3.321, 7.097, 6.856], [-1.697, 7.097, 6.856], [-3.342, 13.049, 6.836], [1.677, 5.592, 6.836], [-3.342, 5.592, 6.836], [-3.322, 10.826, 6.855], [1.696, 3.369, 6.855], [-3.322, 3.369, 6.855], [-3.322, 7.816, 6.855], [-8.341, 7.816, 6.855], [1.696, 7.816, 6.855], [-5.854, 5.593, 8.323], [-5.854, 13.05, 8.323], [-0.836, 5.593, 8.323], [-4.182, 9.321, 8.323], [0.836, 1.864, 8.323], [0.836, 9.321, 8.323], [-0.836, 10.827, 8.323], [-5.854, 10.827, 8.323], [-0.836, 3.37, 8.323], [-4.182, 11.544, 8.323], [0.836, 4.087, 8.323], [-4.182, 4.087, 8.323], [-9.2, 7.098, 8.323], [0.836, 7.098, 8.323], [-4.182, 7.098, 8.323], [-0.836, 7.815, 8.323], [-5.854, 7.815, 8.323], [4.182, 7.815, 8.323], [-3.339, 13.047, 9.752], [1.676, 5.59, 9.753], [-3.338, 5.591, 9.755], [-1.677, 9.32, 9.759], [-6.692, 9.322, 9.754], [-1.677, 1.864, 9.756], [-3.346, 10.83, 9.771], [1.674, 3.376, 9.763], [-3.341, 3.374, 9.764], [-1.678, 11.538, 9.762], [-6.694, 11.537, 9.76], [-1.672, 4.082, 9.772], [-6.692, 7.105, 9.762], [3.334, 7.105, 9.749], [-1.674, 7.103, 9.769], [-3.345, 7.812, 9.768], [-8.354, 7.81, 9.747], [1.672, 7.81, 9.762], [-5.844, 5.596, 11.212], [-5.837, 13.043, 11.189], [-0.83, 5.585, 11.252], [-4.188, 9.321, 11.25], [0.823, 1.867, 11.192], [0.832, 9.313, 11.217], [-0.831, 10.835, 11.2], [-5.849, 10.838, 11.225], [-0.836, 3.359, 11.245], [-4.182, 11.549, 11.239], [0.833, 4.07, 11.231], [-4.182, 4.077, 11.202], [-9.203, 7.107, 11.179], [0.837, 7.106, 11.225], [-4.188, 7.088, 11.226], [-0.827, 7.825, 11.226], [-5.854, 7.807, 11.222], [4.188, 7.809, 11.179], [-1.728, 9.352, 12.624], [-6.739, 9.337, 12.604], [-1.698, 1.806, 12.656], [-1.704, 11.55, 12.611], [-6.737, 11.53, 12.578], [-1.733, 4.018, 12.634], [-6.738, 7.132, 12.604], [3.318, 7.077, 12.55], [-1.725, 7.138, 12.577], [-3.316, 13.092, 12.642], [1.735, 5.575, 12.592], [-3.288, 5.564, 12.621], [-3.293, 10.887, 12.628], [1.721, 3.378, 12.597], [-3.324, 3.359, 12.625], [-3.294, 7.769, 12.574], [-8.32, 7.828, 12.545], [1.73, 7.773, 12.609], [-5.527, 20.607, 14.157], [-9.52, 24.112, 14.202], [-5.689, 17.923, 15.015], [-11.751, 20.871, 14.962], [-3.149, 23.539, 15.109], [-9.437, 26.834, 15.05], [-8.902, 21.441, 15.142], [-2.931, 16.835, 15.11], [-10.016, 18.513, 14.389], [-5.001, 14.887, 14.304], [-6.108, 23.245, 15.133], [-2.191, 20.537, 15.168], [-6.88, 23.432, 18.031], [-1.968, 19.713, 18.06], [-8.444, 20.849, 18.02], [-3.345, 17.062, 18.054], [-10.188, 18.434, 18.179], [-5.175, 14.688, 18.202], [-4.581, 21.272, 18.361], [-9.462, 25.167, 18.298], [-6.112, 18.729, 17.939], [-11.064, 22.532, 18.382], [-2.827, 23.787, 18.16], [-7.831, 27.635, 17.696], [-5.198, 20.201, 21.112], [-10.216, 23.929, 21.112], [-6.871, 17.715, 21.112], [-11.889, 21.443, 21.112], [-3.526, 22.686, 21.112], [-8.544, 26.415, 21.112], [-8.126, 21.443, 21.112], [-3.108, 17.715, 21.112], [-9.798, 18.958, 21.112], [-4.78, 15.229, 21.112], [-6.453, 23.929, 21.112], [-1.435, 20.201, 21.112], [-6.871, 23.308, 24.045], [-1.853, 19.579, 24.045], [-8.544, 20.822, 24.045], [-3.526, 17.094, 24.045], [-10.217, 18.336, 24.045], [-5.198, 14.608, 24.045], [-4.78, 20.822, 24.045], [-9.798, 24.55, 24.045], [-6.453, 18.336, 24.045], [-11.471, 22.065, 24.045], [-3.108, 23.308, 24.045], [-8.126, 27.036, 24.045]]}, "structure_relaxed_by_DFT": {"cell_angstrom": [[5.018, 7.457, 0.0], [-10.036, 7.457, 0.0], [0.0, 0.0, 29.545]], "elements": ["Re", "Re", "Re", "B", "B", "B", "B", "B", "B", "Re", "Re", "Re", "B", "B", "B", "B", "B", "B", "Re", "Re", "Re", "B", "B", "B", "B", "B", "B", "Re", "Re", "Re", "B", "B", "B", "B", "B", "B", "Re", "Re", "Re", "Re", "Re", "Re", "B", "B", "B", "B", "B", "B", "B", "B", "B", "B", "B", "B", "Re", "Re", "Re", "Re", "Re", "Re", "B", "B", "B", "B", "B", "B", "B", "B", "B", "B", "B", "B", "Re", "Re", "Re", "Re", "Re", "Re", "B", "B", "B", "B", "B", "B", "B", "B", "B", "B", "B", "B", "Re", "Re", "Re", "B", "B", "B", "B", "B", "B", "Re", "Re", "Re", "B", "B", "B", "B", "B", "B", "Sn", "Sn", "Sn", "Sn", "Sn", "Sn", "Sn", "Sn", "Sn", "Sn", "Sn", "Sn", "Sn", "Sn", "Sn", "Sn", "Sn", "Sn", "Sn", "Sn", "Sn", "Sn", "Sn", "Sn", "Sn", "Sn", "Sn", "Sn", "Sn", "Sn", "Sn", "Sn", "Sn", "Sn", "Sn", "Sn", "Sn", "Sn", "Sn", "Sn", "Sn", "Sn", "Sn", "Sn", "Sn", "Sn", "Sn", "Sn"], "positions_angstrom": [[-4.295, 9.321, 5.593], [0.723, 1.864, 5.593], [0.723, 9.321, 5.593], [-4.233, 11.488, 5.5], [0.785, 4.031, 5.5], [-4.233, 4.031, 5.5], [-9.252, 7.153, 5.502], [0.784, 7.153, 5.502], [-4.234, 7.153, 5.502], [-5.743, 5.593, 5.593], [-5.743, 13.05, 5.593], [-0.725, 5.593, 5.593], [-0.785, 10.882, 5.503], [-5.803, 10.882, 5.503], [-0.785, 3.425, 5.503], [-0.786, 7.759, 5.501], [-5.804, 7.759, 5.501], [4.232, 7.759, 5.501], [-1.678, 9.321, 6.836], [-6.696, 9.321, 6.836], [-1.678, 1.864, 6.836], [-1.697, 11.545, 6.856], [-6.715, 11.545, 6.856], [-1.697, 4.088, 6.856], [-6.715, 7.097, 6.856], [3.321, 7.097, 6.856], [-1.697, 7.097, 6.856], [-3.342, 13.049, 6.836], [1.677, 5.592, 6.836], [-3.342, 5.592, 6.836], [-3.322, 10.826, 6.855], [1.696, 3.369, 6.855], [-3.322, 3.369, 6.855], [-3.322, 7.816, 6.855], [-8.341, 7.816, 6.855], [1.696, 7.816, 6.855], [-5.854, 5.593, 8.323], [-5.854, 13.05, 8.323], [-0.836, 5.593, 8.323], [-4.182, 9.321, 8.323], [0.836, 1.864, 8.323], [0.836, 9.321, 8.323], [-0.836, 10.827, 8.323], [-5.854, 10.827, 8.323], [-0.836, 3.37, 8.323], [-4.182, 11.544, 8.323], [0.836, 4.087, 8.323], [-4.182, 4.087, 8.323], [-9.2, 7.098, 8.323], [0.836, 7.098, 8.323], [-4.182, 7.098, 8.323], [-0.836, 7.815, 8.323], [-5.854, 7.815, 8.323], [4.182, 7.815, 8.323], [-3.337, 13.047, 9.759], [1.678, 5.593, 9.753], [-3.344, 5.593, 9.756], [-1.672, 9.323, 9.758], [-6.698, 9.322, 9.753], [-1.68, 1.867, 9.768], [-3.342, 10.826, 9.77], [1.672, 3.374, 9.762], [-3.344, 3.369, 9.764], [-1.673, 11.546, 9.764], [-6.693, 11.54, 9.76], [-1.674, 4.088, 9.774], [-6.692, 7.102, 9.766], [3.339, 7.098, 9.754], [-1.672, 7.101, 9.77], [-3.344, 7.815, 9.768], [-8.358, 7.816, 9.753], [1.673, 7.814, 9.768], [-5.841, 5.596, 11.211], [-5.829, 13.051, 11.191], [-0.822, 5.596, 11.234], [-4.196, 9.32, 11.231], [0.813, 1.864, 11.195], [0.825, 9.321, 11.218], [-0.828, 10.821, 11.202], [-5.838, 10.827, 11.206], [-0.835, 3.351, 11.24], [-4.185, 11.563, 11.231], [0.822, 4.087, 11.212], [-4.191, 4.096, 11.198], [-9.21, 7.092, 11.177], [0.832, 7.094, 11.216], [-4.196, 7.076, 11.221], [-0.821, 7.842, 11.224], [-5.848, 7.822, 11.214], [4.194, 7.824, 11.18], [-1.74, 9.365, 12.605], [-6.75, 9.348, 12.58], [-1.719, 1.803, 12.632], [-1.692, 11.555, 12.624], [-6.729, 11.524, 12.591], [-1.72, 4.026, 12.647], [-6.735, 7.147, 12.618], [3.324, 7.08, 12.551], [-1.711, 7.156, 12.592], [-3.301, 13.102, 12.611], [1.742, 5.573, 12.576], [-3.283, 5.56, 12.598], [-3.293, 10.89, 12.629], [1.713, 3.39, 12.6], [-3.323, 3.372, 12.61], [-3.306, 7.763, 12.589], [-8.331, 7.833, 12.549], [1.722, 7.769, 12.617], [-5.552, 20.618, 14.132], [-9.512, 24.137, 14.17], [-5.695, 17.924, 14.928], [-11.726, 20.982, 14.904], [-3.173, 23.484, 15.058], [-9.413, 26.852, 14.954], [-8.861, 21.493, 15.096], [-2.922, 16.989, 15.066], [-10.007, 18.578, 14.34], [-4.987, 14.92, 14.32], [-6.091, 23.281, 15.089], [-2.16, 20.42, 15.122], [-6.915, 23.462, 17.934], [-1.965, 19.756, 17.982], [-8.355, 20.777, 17.929], [-3.257, 17.056, 17.992], [-10.241, 18.477, 17.875], [-5.209, 14.78, 17.944], [-4.56, 21.354, 18.159], [-9.48, 25.196, 18.084], [-5.978, 18.724, 17.827], [-10.986, 22.53, 18.188], [-2.845, 23.869, 18.03], [-7.908, 27.707, 17.593], [-5.229, 20.178, 20.956], [-10.247, 23.906, 20.956], [-6.902, 17.692, 20.956], [-11.92, 21.42, 20.956], [-3.556, 22.663, 20.956], [-8.574, 26.392, 20.956], [-8.156, 21.42, 20.956], [-3.138, 17.692, 20.956], [-9.829, 18.935, 20.956], [-4.811, 15.206, 20.956], [-6.484, 23.906, 20.956], [-1.466, 20.178, 20.956], [-6.902, 23.285, 23.89], [-1.884, 19.556, 23.89], [-8.574, 20.799, 23.89], [-3.556, 17.07, 23.89], [-10.247, 18.313, 23.89], [-5.229, 14.585, 23.89], [-4.811, 20.799, 23.89], [-9.829, 24.527, 23.89], [-6.484, 18.313, 23.89], [-11.502, 22.042, 23.89], [-3.138, 23.285, 23.89], [-8.156, 27.013, 23.89]]}, "work_of_adhesion_is_capped": "The calculated work to part is larger than the metal's own work of cohesion, so the work of adhesion is the latter. The work to part is the interface's, and a margin of under about 0.1 J/m² doesn't settle which would break first.", "notes_on_the_results": {"warnings": ["The first layer's atoms have moved sideways against one another by 0.8 Å in rms, so that layer has turned or rearranged under the rest of the film, and the results are for that structure. In PET-MAD this placing takes 1.99 J/m² to part, against a median of 1.93 for all 16.", "The first layer has been pulled out of shape. For 2 of its 12 Sn, the nearest atom of the film's other layers is 4.06 to 4.17 Å away, against 3.03 Å as it was laid. Parting the film just behind that layer wasn't calculated."]}, "run_times": ["search of a film's placings with PET-MAD (156 atoms): 150 s on 16 vCPUs (AMD EPYC).", "r²SCAN+rVV10 relaxation of a slab, 6 runs (48 to 156 atoms): 39 to 498 s each on 16 vCPUs (AMD EPYC, Intel Xeon)."]}